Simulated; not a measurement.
{"property": "core-level binding energies and their shifts (XPS)", "surface": "β-Si₃N₄(0001) with 6.0 NH₂ and 6.0 NH per nm²", "species": "What this step leaves on the surface.", "step": "First ligand exchange, on β-Si₃N₄(0001) with 6.0 NH₂ and 6.0 NH per nm²: ZrCp(NMe₂)₃ binds at N–H and loses NMe₂ as HNMe₂", "equation": "N–H* + ZrCp(NMe₂)₃ → N–Zr(C₅H₅)(NMe₂)₂* + HNMe₂", "notation": "A star marks what is bound to the surface. Cp is cyclopentadienyl and NMe₂ is dimethylamido.", "molecules": ["ZrCp(NMe₂)₃, (cyclopentadienyl)tris(dimethylamido)zirconium", "HNMe₂, dimethylamine"], "structure_from": "r²SCAN+rVV10 in our DFT code relaxed it, after a search with a learned potential. In that functional the step's energy is -0.53 eV, where a negative one is downhill. That doesn't show that the step occurs, and the product may have lower forms.", "series": ["Core levels after a step on several surfaces: ZrCp(NMe₂)₃ binds at X–H and loses NMe₂ as HNMe₂, changing the surface", "Core levels after a step on β-Si₃N₄(0001) with 6.0 NH₂ and 6.0 NH per nm²: M(C₅H₅)(NMe₂)₃ binds at N–H and loses NMe₂ as HNMe₂, changing the central atom M", "Core levels after a step on β-Si₃N₄(0001) with 6.0 NH₂ and 6.0 NH per nm²: a precursor of Zr binds at N–H and loses NMe₂ as HNMe₂, changing the rest of the precursor", "Core levels after a step on β-Si₃N₄(0001) with 6.0 NH₂ and 6.0 NH per nm²: ZrCp(NMe₂)₃ binds at N–H and loses L as HL, changing which ligand L reacts", "Core levels after a step on β-Si₃N₄(0001) with 6.0 NH₂ and 6.0 NH per nm²: ZrCp(NMe₂)₃ loses one NMe₂ after another, the first as it arrives from the gas, changing the number of ligands already lost"], "slab": "The slab was cut from the bulk crystal, with five atomic planes. Its lowest layers are held at the bulk's places, and their cut bonds are capped with H. Its top was annealed with the learned potential PET-MAD-S 1.6, and r²SCAN+rVV10 then chose among several forms. Here its cell has 45 Si, 71 N, 61 H, Zr and 9 C in all, on 1.50 nm², which makes 0.67 of the added species per nm². The crystal's own narrow channels run straight through the slab, to its held back.", "definition": "A binding energy is the energy that takes one electron out of that atom's core shell, with the other electrons relaxed and the nuclei held, as in the main line of an X-ray photoelectron spectrum (XPS). It counts from the clean face's vacuum level, with the substrate's own lines held where they are on the clean face, as spectra are aligned in practice. A measured spectrum counts from the sample's Fermi level, and so lies several eV lower, so it's the distances between the lines here, the substrate's included, that compare with one. A shift is this line less the other, so that a positive one is a higher binding energy. Its initial-state part is the change in the depth of the shell's Kohn–Sham level without a hole, and its final-state part is the rest, which is negative where the hole is better screened. Satellites, multiplets and vibrations are left out.", "method": "Plane-wave PAW DFT in VASP 6.6.1, in r²SCAN, HSE06 and PBEsol, all on that one structure, with a cutoff of 450 eV, real-space projectors, Gaussian smearing of 0.05 eV, the Γ point, and the Coulomb kernel cut off across the vacuum. The PAW files are Si_GW, N_GW, H, Zr_sv and C. Each energy is the difference of two self-consistent total energies, with and without the hole (ΔSCF). The hole is spherical and has no spin, and the rest of the core is frozen. The runs have no spin. The electron leaves the slab. Our own classical correction turns the thin slab, with a hole in every cell, into a thick solid with one hole. It treats the hole as a charge in a layered dielectric (after Komsa and Pasquarello, Phys. Rev. Lett. 110, 095505, 2013), whose permittivity is the slab's own answer to a field in r²SCAN. With a hole the bands' fillings are held, with few or no empty bands, so VASP's warnings of too few bands and of their order are expected. The energy is minimised until a step gains under 3 meV, or for at most 16 steps (twice, if those still gain over 30), in PBEsol from the ground state's orbitals, and then in each other functional from the last one's. That aims at the state which grows out of the ground state, though where the hole pulls an empty level down, electrons can drift into it. Charges are Bader's, from critic2, and count the hole's own. They're only a rough guide to a shift, since a hole makes its atom's basin swell, and the border between two atoms of one element moves easily. So a species' gain of Bader electrons overstates what the hole draws from the slab, most of all where its atom is bonded to the surface. A bond here is a distance within about 0.4 Å of the sum of two covalent radii.", "scale": "The calculation gives only differences, so each functional is made to match one measured line of each element, which no shift depends on: Zr 3d5/2 at 178.8 eV from the Fermi level in zirconium (as given by the X-Ray Data Booklet), with HSE06 made to match r²SCAN on ZrCl4 gas instead; N 1s at 405.52 eV in NH3 gas (as given by Jana and Herbert, 2023); C 1s at 290.84 eV in CH4 gas (as given by Wang and Chong, 2025); Si 2p3/2 at 107.1 eV in SiH4 gas (our estimate from the 107.3 eV that Ozaki et al., 2016 give for Si 2p, which we take for the doublet's centre). ", "known_errors": "Our lab check was on OH, water and small molecules on oxides, half of them on TiO₂. r²SCAN missed 14 measured shifts between two lines of one element in one sample by 0.30 eV on average, or 11% of their mean size (HSE06 by 0.31 eV and PBEsol by 0.29 eV), and by 1.1 at most, and had the right sign in 14 of the 14 of 0.2 eV or more. It missed 4 distances between lines of unlike elements by 0.34 eV on average, or 0.16% (HSE06 by 0.26 eV and PBEsol by 0.53 eV), and by 0.5 at most. That met our own marks. It had no case like this one, with such a species on this sort of substrate, so these values' errors may be larger. A transition metal's own line in a compound is less sure: r²SCAN missed 6 measured shifts of Ti, Cr, Fe and Co between gases by 0.45 eV on average, or 18% (HSE06 by 0.30 eV). The scale of Zr is set in a metallic crystal, and carries over to other materials less well. On such scales r²SCAN's binding energies of gases were off from measurements by -0.1 to +0.1 eV for Sn, -1.2 to -0.3 eV for Ti, -1.1 to -0.3 eV for Cr, +0.3 to +0.4 eV for Fe and +0.2 to +0.9 eV for Co (at most 0.3%), and no other element was tested. A distance between such a line and another element's has that error too, and shifts between like compounds should be surer. On the molecules by which we chose the PAW files, r²SCAN's shifts differed on average from those of all-electron PySCF, whose whole core relaxes, by 0.05 eV for Zr (2%; 4 molecules; 0.05 eV in the final-state part alone), 0.04 eV for N (1%; 8 molecules; 0.02 eV in the final-state part alone), 0.05 eV for C (1%; 10 molecules; 0.03 eV in the final-state part alone) and 0.18 eV for Si (7%; 6 molecules; 0.11 eV in the final-state part alone). In tests on a few insulators and semiconductors, a line moved by 0.03 eV on average and 0.16 at most with the holes twice as far apart, at the same coverage (21 holes, in PBEsol); by 0.03 eV on average and 0.10 at most with a thicker slab (9 holes, in PBEsol); by 0.01 eV on average and 0.08 at most with a finer k-mesh (15 holes, in PBEsol); by 0.03 eV on average and 0.13 at most with a cutoff of 600 eV and exact projectors (9 holes, in r²SCAN). Between our thin slabs of one compound, the distance of the substrate's own lines from each other varies by up to about 0.4 eV (0.7 in SrTiO₃). No shift of a surface species from a free molecule was checked against measurements, and such a one also has the error of the face's vacuum level. The lines are for this coverage, and include the field of the species in the other cells. In three PBEsol tests outside metals, a quarter of the coverage moved a line by 0.14 to 0.37 eV, or 14 to 27% of the species' change to the vacuum level. A line also depends on its structure: bonds 0.02 Å shorter moved one molecule's Hf 4f by 0.22 eV.", "substrate": {"about": "Its own lines are of a hole on one atom near the clean slab's middle, which is only 4 Å under its outermost atoms, moved by their initial-state shifts to the mean of that element's atoms there.", "binding_energy_eV": {"Si 2p3/2": {"r²SCAN": 104.67, "HSE06": 104.68, "PBEsol": 104.55}, "N 1s": {"r²SCAN": 400.42, "HSE06": 400.44, "PBEsol": 400.55}}, "standard_deviation_of_those_atoms'_levels_in_r²SCAN_eV": {"Si": 0.05, "N": 0.1}, "electronic_permittivity_in_the_slab's_middle_in_r²SCAN": 4.1, "change_of_the_vacuum_level_from_the_clean_face's_in_r²SCAN_eV": 0.11}, "lines": [{"line": "Zr 3d5/2", "atom": "Zr1", "which_is": "Zr in C9H17N2Zr, bonded to 2 N and 5 C, and to N of the surface", "atoms_like_it_with_itself": 1, "bond_lengths_ang": {"N": [2.04, 2.1], "C": [2.51, 2.54, 2.54, 2.57, 2.57], "surface N": [2.11]}, "height_over_the_clean_face's_outermost_heavy_atom_ang": 2.2, "binding_energy_eV": {"r²SCAN": 184.66, "HSE06": 184.57, "PBEsol": 184.36}, "shifts": [{"from": "free ZrCp(NMe2)3's Zr bonded to 3 N and 5 C", "eV": {"r²SCAN": -0.8, "HSE06": -0.82, "PBEsol": -0.83}, "initial-state_part_in_r²SCAN_eV": -0.03, "final-state_part_in_r²SCAN_eV": -0.77}], "in_r²SCAN": {"bader_charge_without_and_with_the_hole_e": [2.3, 2.18], "species'_gain_of_bader_electrons_with_the_hole": 0.28, "correction_for_the_hole's_images_already_included_eV": 2.47}}, {"line": "N 1s", "atom": "N2", "which_is": "N in C9H17N2Zr, bonded to 2 C and Zr", "atoms_like_it_with_itself": 2, "bond_lengths_ang": {"C": [1.45, 1.45], "Zr": [2.1]}, "hydrogen_bonds": ["accepted from N, 2.36 Å from the H"], "height_over_the_clean_face's_outermost_heavy_atom_ang": 2.6, "binding_energy_eV": {"r²SCAN": 401.86, "HSE06": 401.86, "PBEsol": 402.03}, "shifts": [{"from": "the substrate's own line", "eV": {"r²SCAN": 1.44, "HSE06": 1.43, "PBEsol": 1.48}, "initial-state_part_in_r²SCAN_eV": 1.22, "final-state_part_in_r²SCAN_eV": 0.22}, {"from": "free ZrCp(NMe2)3's N bonded to 2 C and Zr (the mean of 3 such atoms, at 402.79 eV in r²SCAN, which lie from 402.59 to 402.92)", "eV": {"r²SCAN": -0.93, "HSE06": -0.95, "PBEsol": -0.96}, "initial-state_part_in_r²SCAN_eV": -0.14, "final-state_part_in_r²SCAN_eV": -0.79}], "in_r²SCAN": {"bader_charge_without_and_with_the_hole_e": [-1.29, -1.21], "species'_gain_of_bader_electrons_with_the_hole": 0.14, "range_of_the_like_atoms'_initial-state_shifts_from_this_one_eV": [0.0, 0.19], "correction_for_the_hole's_images_already_included_eV": 2.5}}, {"line": "C 1s", "atom": "C3", "which_is": "C in C9H17N2Zr, bonded to H, 2 C and Zr", "atoms_like_it_with_itself": 5, "bond_lengths_ang": {"H": [1.08], "C": [1.41, 1.41], "Zr": [2.54]}, "height_over_the_clean_face's_outermost_heavy_atom_ang": 3.7, "binding_energy_eV": {"r²SCAN": 288.95, "HSE06": 289.05, "PBEsol": 289.0}, "shifts": [{"from": "free ZrCp(NMe2)3's C bonded to H, 2 C and Zr", "eV": {"r²SCAN": -0.88, "HSE06": -0.9, "PBEsol": -0.9}, "initial-state_part_in_r²SCAN_eV": -0.14, "final-state_part_in_r²SCAN_eV": -0.74}], "in_r²SCAN": {"bader_charge_without_and_with_the_hole_e": [-0.15, -1.27], "species'_gain_of_bader_electrons_with_the_hole": 0.13, "range_of_the_like_atoms'_initial-state_shifts_from_this_one_eV": [-0.14, 0.0], "correction_for_the_hole's_images_already_included_eV": 2.55}}, {"line": "C 1s", "atom": "C4", "which_is": "C in C9H17N2Zr, bonded to 3 H and N", "atoms_like_it_with_itself": 4, "bond_lengths_ang": {"H": [1.09, 1.1, 1.1], "N": [1.45]}, "height_over_the_clean_face's_outermost_heavy_atom_ang": 2.7, "binding_energy_eV": {"r²SCAN": 289.76, "HSE06": 289.77, "PBEsol": 289.71}, "shifts": [{"from": "free ZrCp(NMe2)3's C bonded to 3 H and N", "eV": {"r²SCAN": -1.05, "HSE06": -1.04, "PBEsol": -1.09}, "initial-state_part_in_r²SCAN_eV": -0.16, "final-state_part_in_r²SCAN_eV": -0.89}], "in_r²SCAN": {"bader_charge_without_and_with_the_hole_e": [0.32, -0.74], "species'_gain_of_bader_electrons_with_the_hole": 0.1, "range_of_the_like_atoms'_initial-state_shifts_from_this_one_eV": [-0.04, 0.09], "correction_for_the_hole's_images_already_included_eV": 2.5}}, {"line": "N 1s", "atom": "N5", "which_is": "surface N bonded to H and Si, and to Zr of the species", "atoms_like_it_with_itself": 1, "bond_lengths_ang": {"H": [1.03], "Si": [1.72], "species Zr": [2.11]}, "hydrogen_bonds": ["accepted from N, 2.37 Å from the H", "donated to N, 1.99 Å from the H"], "height_over_the_clean_face's_outermost_heavy_atom_ang": 0.1, "binding_energy_eV": {"r²SCAN": 400.24, "HSE06": 400.25, "PBEsol": 400.36}, "shifts": [{"from": "the substrate's own line", "eV": {"r²SCAN": -0.18, "HSE06": -0.19, "PBEsol": -0.19}, "initial-state_part_in_r²SCAN_eV": -0.07, "final-state_part_in_r²SCAN_eV": -0.11}], "in_r²SCAN": {"bader_charge_without_and_with_the_hole_e": [-1.83, -1.5], "correction_for_the_hole's_images_already_included_eV": 2.27}}], "agreement_of_the_functionals": {"shifts_whose_sign_they_agree_on": 6, "shifts_whose_sign_they_disagree_on": 0, "their_mean_span": "0.03 eV, or 3% of the shifts' mean size"}, "clean_face's_top_atoms'_binding_energies_in_r²SCAN_eV": ["N bonded to 2 H and Si, 0.0 Å deep: 402.16", "N bonded to H and 2 Si, 1.5 Å deep: 400.95", "N bonded to 3 Si, 1.2 Å deep: 400.59", "N bonded to 3 Si, 2.9 Å deep: 400.64"], "structure": {"about": "In Å, with z along the outward normal. The atoms with lines are numbered, and the rest of the species and the slab's nearest atoms follow.", "cell_ang": [[13.158, 0.0, 0.0], [-6.579, 11.395, 0.0], [0.0, 0.0, 24.0]], "atoms": ["Zr1 0.00 0.00 0.00", "N2 0.80 -1.88 0.48", "C3 -1.91 -0.65 1.55", "C4 -0.03 -3.06 0.53", "N5 -0.03 0.22 -2.10", "C -1.75 1.58 1.03", "C -1.46 0.61 2.02", "C -2.46 -0.46 0.26", "C -2.36 0.92 -0.06", "H -1.51 2.63 1.07", "H -0.98 0.79 2.96", "H -1.83 -1.58 2.07", "H -2.87 -1.22 -0.39", "H -2.67 1.37 -0.98", "C 2.51 1.18 0.04", "N 1.30 1.35 0.81", "C 1.43 2.41 1.78", "H 2.82 2.08 -0.50", "H 3.37 0.85 0.66", "H 2.38 0.41 -0.74", "H 1.67 3.37 1.29", "H 2.23 2.20 2.49", "H 0.50 2.54 2.34", "C 2.03 -2.09 1.23", "H 2.62 -2.91 0.81", "H 1.82 -2.35 2.28", "H 2.65 -1.19 1.23", "H 0.47 -3.94 0.09", "H -0.29 -3.33 1.57", "H -0.96 -2.91 -0.02", "H -0.82 0.82 -2.34", "Si 0.95 0.17 -3.51", "H 4.03 -0.65 -1.32", "H 1.78 -3.02 -1.34", "H -2.74 0.60 -3.02", "H -2.94 3.52 -1.32", "H 1.48 3.03 -2.02", "H -1.44 -3.70 -2.07", "H -4.84 0.64 -1.30", "H -0.69 -1.89 -2.96", "N 4.26 -0.15 -2.17", "H 1.59 -4.54 -2.01", "H 2.74 1.52 -2.94", "H -2.81 -4.27 -1.31", "N -2.45 3.75 -2.18", "N 1.86 3.97 -2.15", "N -4.73 0.15 -2.18", "N -2.25 1.24 -3.65", "N 1.92 -3.60 -2.16", "N -2.43 -3.88 -2.16", "H 1.76 4.51 -1.30", "N 2.00 -1.19 -3.40", "H -5.05 -0.81 -2.11", "N 1.99 1.52 -3.64"]}, "run_times": ["the ground state of a slab in VASP, in PBEsol and then r²SCAN and then HSE06, with its answer to a field (187 atoms): 3,460 s on 16 vCPUs (AMD EPYC).", "a core hole of a slab in VASP, in PBEsol and then r²SCAN and then HSE06, 5 runs (187 atoms): 920 to 1,283 s each on 16 vCPUs (AMD EPYC)."]}